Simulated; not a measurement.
{"material": "amorphous SiO₂/largely crystalline HfO₂ with an oxide layer of 50% Ag and 50% Ge", "family": "dipole layers between amorphous silica and largely crystalline hafnia", "design": {"dopant": "Ag", "codopant": "Ge", "share": 50}, "added_cations_1e14_per_cm2": {"Ag": 3.63, "Ge": 3.63}, "method": "Learned potentials made this structure. NEP89 quenched the two films, and PET-MAD relaxed them, and then, with every mass set to 25 u, melted the middle of the stack at 5000 K, held it at 3200 K for 4.5 ps, cooled it to 1400 K in 9 ps and then to 100 K, and relaxed it. r²SCAN at 500 eV (PAW, Γ point, dipole correction) then relaxed it for up to 12 steps, towards 0.12 eV/Å. Atoms tagged 0 stayed where the potentials put them, and those tagged 2 moved as one body. The undoped stacks' and crystalline oxides' values were calculated beforehand in the DFT code, with the same PAW files. A threshold shift is the vacuum step of a blank, which is the same stack with a layer of HfO₂, less this stack's.", "check_against_measurements": "This method missed its check: for six elements, differences between mean shifts were 0.32 V off, where 0.25 was allowed and predicting no change gives 0.44. That supports a large change's direction, and not its size. The other quantities are unchecked. No measured shift was compared for Ag. No measured shift was compared for Ge.", "limits": "There is no silicon channel, gate metal or fixed charge, and the layer was put at the interface by hand. The potentials have no explicit long-range electrostatics. PET-MAD's energies favour large dipoles more than r²SCAN's do, so it probably exaggerates differences between layers. The slab's free faces can set its gap. The melt's height is fixed by an assumed volume for each oxide, which the added thickness mostly repeats.", "note": "This is one small glass. Its step scatters from glass to glass by 0.6 to 1.2 V, depending on the layer, so only the mean of many is a prediction. A state's shares are as the DFT code divides it among the atoms, and another division would give other shares.", "zero_of_the_shifts": "The blank only adds HfO₂ to HfO₂, which should shift nothing, yet its vacuum step lies 0.26 ± 0.05 V from that of the stack with no layer, for an unknown cause. So the zero of these shifts is unsure by about that much, and those from the blank were mostly more negative than the measured ones.", "threshold_shift_of_all_cells_V": {"mean": -0.768, "standard_error": 0.079, "cells": 123, "mean_from_the_stack_with_no_layer": -0.512}, "r2SCAN": {"vacuum_step_hafnia_less_silica_eV": -1.044, "slab_gap_eV": 2.997, "highest_filled_state_shares": {"Si": 0.0, "O": 0.94, "Hf": 0.06, "Ag": 0.01, "Ge": 0.0}, "lowest_empty_state_shares": {"Si": 0.03, "O": 0.43, "Hf": 0.05, "Ag": 0.46, "Ge": 0.04}, "threshold_shift_V": -0.116, "largest_force_left_eV_per_angstrom": 0.089, "dopants": {"Ag": {"effective_coordination_number": 2.38, "oxygen_bond_angstrom": 2.244, "share_of_its_oxygens_on_Si": 0.43, "share_of_its_oxygens_on_Hf": 0.57}, "Ge": {"effective_coordination_number": 4.8, "oxygen_bond_angstrom": 1.84, "share_of_its_oxygens_on_Si": 0.11, "share_of_its_oxygens_on_Hf": 0.89}}, "Si_O_Si_bridges": 43, "oxygens_on_one_Si": 9, "O_O_bonds": 0}, "structure_from_the_learned_potentials": {"cell_angstrom": [10.5, 10.5, 29.0], "elements": "Si Si O O Si O Si O Si Si O O O O O O Si O O Si O O Si O O O O O Si O O O O Si O O Si Si O O Si O Si Si O O Si Si O O O O O O Si O O O O O O O Si O O Si O Si Si O O Si O O O O O O Hf O Hf O O O Hf O O O O O O O Hf O O Hf O O O Hf O Hf Hf Hf Hf O Hf O Hf Hf O Hf O O O O O Hf O O Hf Hf O O Hf Hf O O O O O O O O O Hf Hf O O O Hf O Hf Hf O Ag O O O O Ge Ge O O Ag O Ge Ag O Ge Ag O", "tags": "010100001110000111011110010011111110011000011100010101100011100111101110222111122111211111221222111121221221211221212112212121111211122211211112111111111111111111", "positions_angstrom": [[4.026, 0.804, 6.078], [6.369, 2.865, 14.925], [7.85, 9.579, 5.232], [7.661, 6.586, 10.125], [6.425, 9.243, 5.99], [7.815, 1.216, 8.446], [9.622, 6.257, 5.907], [5.628, 2.714, 8.725], [4.823, 8.14, 10.717], [2.698, 2.582, 10.538], [1.647, 5.59, 11.522], [0.784, 2.546, 5.387], [5.471, 4.987, 5.438], [0.204, 5.222, 5.207], [9.85, 6.064, 7.526], [5.469, 7.775, 9.262], [7.047, 2.529, 7.976], [1.894, 9.885, 9.423], [6.724, 6.075, 7.499], [6.425, 6.456, 9.042], [10.412, 4.553, 9.797], [3.588, 3.851, 10.121], [0.573, 4.393, 11.297], [9.876, 7.841, 5.56], [8.093, 5.905, 5.398], [6.597, 9.65, 14.103], [2.8, 4.302, 5.326], [1.184, 4.244, 7.4], [7.431, 7.084, 11.677], [7.627, 3.496, 6.964], [1.642, 6.287, 8.967], [2.128, 1.988, 9.165], [6.997, 1.808, 13.789], [4.723, 4.053, 9.005], [5.642, 5.18, 9.651], [3.598, 0.368, 7.611], [8.024, 10.09, 8.355], [1.954, 6.783, 10.478], [5.16, 7.122, 14.626], [4.524, 2.376, 5.922], [1.084, 0.961, 5.69], [5.212, 10.276, 5.606], [9.383, 9.387, 5.802], [8.741, 9.678, 11.276], [7.649, 3.09, 15.846], [3.638, 1.548, 11.292], [1.238, 4.073, 5.788], [2.177, 0.593, 8.4], [4.113, 4.438, 7.579], [3.848, 0.463, 13.608], [6.049, 7.687, 5.591], [3.431, 7.32, 10.775], [2.629, 0.649, 5.21], [8.036, 9.525, 9.835], [7.679, 0.277, 13.784], [6.734, 9.429, 7.592], [9.28, 9.691, 7.407], [1.032, 0.646, 7.278], [5.959, 4.311, 14.271], [1.419, 3.008, 11.426], [0.89, 7.944, 10.838], [10.432, 10.447, 5.109], [4.257, 4.004, 6.021], [8.026, 0.28, 12.18], [10.085, 4.444, 12.571], [1.162, 9.524, 10.821], [10.233, 10.223, 11.008], [0.467, 5.274, 8.42], [3.594, 0.134, 12.074], [8.583, 8.213, 11.964], [2.104, 9.982, 12.034], [6.55, 6.152, 5.905], [5.545, 9.796, 23.079], [8.011, 8.377, 21.737], [2.996, 9.919, 23.192], [4.063, 6.197, 19.304], [1.358, 3.141, 19.426], [0.287, 1.247, 21.178], [3.391, 1.211, 15.408], [0.019, 9.947, 23.236], [9.847, 1.373, 22.883], [9.189, 10.104, 19.496], [0.252, 8.251, 21.155], [3.16, 7.595, 17.465], [9.614, 4.71, 22.75], [3.209, 1.42, 17.665], [0.718, 8.562, 17.315], [9.333, 6.657, 19.181], [6.114, 2.482, 18.639], [0.254, 4.866, 21.115], [3.107, 6.577, 23.12], [8.035, 4.525, 21.566], [4.743, 1.185, 19.231], [0.611, 3.036, 23.029], [8.48, 6.402, 23.21], [6.767, 9.981, 21.51], [3.482, 4.35, 17.785], [3.926, 2.822, 19.926], [5.527, 4.855, 21.124], [10.392, 4.848, 19.013], [5.575, 1.32, 21.274], [5.033, 7.933, 19.052], [4.25, 8.259, 22.631], [1.94, 3.032, 21.504], [10.45, 9.414, 15.581], [2.763, 8.286, 21.217], [1.652, 9.982, 21.586], [6.04, 7.74, 17.359], [4.302, 1.073, 22.883], [10.303, 1.461, 19.082], [1.4, 6.515, 19.392], [9.672, 8.052, 22.788], [0.42, 6.462, 23.092], [5.386, 8.417, 21.009], [2.841, 4.824, 21.276], [9.21, 3.133, 19.412], [5.828, 1.763, 23.891], [5.007, 4.322, 19.221], [8.631, 1.229, 17.785], [8.698, 2.982, 23.592], [6.976, 6.351, 21.693], [7.843, 3.2, 17.778], [8.086, 0.892, 22.162], [0.695, 8.089, 14.45], [4.37, 4.96, 22.785], [7.73, 6.51, 17.762], [1.233, 4.948, 17.418], [6.548, 10.173, 19.435], [4.02, 9.728, 18.952], [3.526, 3.037, 22.954], [1.321, 10.055, 19.365], [6.522, 4.846, 17.957], [9.042, 0.021, 14.631], [5.599, 6.789, 23.067], [2.78, 1.168, 21.362], [1.734, 6.486, 21.522], [5.703, 8.914, 15.712], [7.644, 6.464, 15.651], [6.058, 4.315, 23.571], [6.778, 6.861, 19.656], [2.478, 9.628, 17.592], [8.679, 8.659, 17.508], [10.251, 8.448, 19.057], [6.888, 2.83, 22.652], [3.979, 9.79, 16.096], [0.78, 3.725, 14.396], [0.56, 2.09, 17.377], [2.321, 2.92, 15.657], [5.911, 7.623, 11.79], [4.556, 9.671, 11.167], [6.503, 5.988, 14.429], [2.072, 3.071, 17.498], [9.012, 4.858, 17.513], [6.625, 10.302, 16.806], [10.074, 6.428, 13.702], [7.524, 6.035, 12.914], [2.616, 6.011, 18.124], [2.843, 7.484, 14.506], [1.562, 0.012, 15.853], [7.801, 10.178, 18.108], [8.486, 3.141, 12.934], [5.098, 2.168, 15.574]]}, "structure_after_r2SCAN": {"cell_angstrom": [10.5, 10.5, 29.0], "elements": "Si Si O O Si O Si O Si Si O O O O O O Si O O Si O O Si O O O O O Si O O O O Si O O Si Si O O Si O Si Si O O Si Si O O O O O O Si O O O O O O O Si O O Si O Si Si O O Si O O O O O O Hf O Hf O O O Hf O O O O O O O Hf O O Hf O O O Hf O Hf Hf Hf Hf O Hf O Hf Hf O Hf O O O O O Hf O O Hf Hf O O Hf Hf O O O O O O O O O Hf Hf O O O Hf O Hf Hf O Ag O O O O Ge Ge O O Ag O Ge Ag O Ge Ag O", "tags": "010100001110000111011110010011111110011000011100010101100011100111101110222111122111211111221222111121221221211221212112212121111211122211211112111111111111111111", "positions_angstrom": [[4.026, 0.804, 6.078], [6.456, 2.682, 14.93], [7.85, 9.579, 5.232], [7.69, 6.525, 10.105], [6.425, 9.243, 5.99], [7.815, 1.216, 8.446], [9.622, 6.257, 5.907], [5.628, 2.714, 8.725], [4.851, 8.089, 10.715], [2.717, 2.567, 10.537], [1.643, 5.562, 11.529], [0.784, 2.546, 5.387], [5.471, 4.987, 5.438], [0.204, 5.222, 5.207], [9.85, 6.064, 7.526], [5.495, 7.759, 9.253], [7.05, 2.532, 7.988], [1.897, 9.889, 9.425], [6.724, 6.075, 7.499], [6.442, 6.436, 9.04], [10.426, 4.537, 9.801], [3.593, 3.843, 10.123], [0.576, 4.362, 11.314], [9.876, 7.841, 5.56], [8.093, 5.905, 5.398], [6.615, 9.427, 14.067], [2.8, 4.302, 5.326], [1.184, 4.244, 7.4], [7.465, 7.001, 11.662], [7.643, 3.498, 6.986], [1.644, 6.278, 8.975], [2.142, 1.99, 9.158], [7.079, 1.604, 13.831], [4.721, 4.05, 9.005], [5.64, 5.173, 9.649], [3.598, 0.368, 7.611], [8.024, 10.09, 8.355], [1.978, 6.749, 10.492], [5.199, 6.886, 14.592], [4.524, 2.376, 5.922], [1.084, 0.961, 5.69], [5.212, 10.276, 5.606], [9.383, 9.387, 5.802], [8.757, 9.579, 11.25], [7.734, 2.929, 15.849], [3.672, 1.523, 11.264], [1.238, 4.073, 5.788], [2.177, 0.593, 8.4], [4.113, 4.438, 7.579], [3.969, 0.403, 13.572], [6.049, 7.687, 5.591], [3.477, 7.241, 10.779], [2.629, 0.649, 5.21], [8.073, 9.46, 9.801], [7.691, 0.058, 13.748], [6.734, 9.429, 7.592], [9.28, 9.691, 7.407], [1.032, 0.646, 7.278], [6.053, 4.096, 14.205], [1.442, 2.981, 11.427], [0.953, 7.936, 10.854], [10.432, 10.447, 5.109], [4.257, 4.004, 6.021], [7.971, 0.144, 12.133], [10.099, 4.353, 12.593], [1.188, 9.515, 10.832], [10.24, 10.173, 11.04], [0.467, 5.274, 8.42], [3.641, 0.108, 12.049], [8.632, 8.113, 11.936], [2.124, 10.01, 12.038], [6.55, 6.152, 5.905], [5.524, 9.575, 23.052], [7.99, 8.156, 21.71], [2.974, 9.698, 23.166], [4.012, 6.018, 19.24], [1.338, 2.908, 19.37], [0.269, 1.039, 21.152], [3.484, 1.061, 15.395], [-0.003, 9.726, 23.209], [9.826, 1.152, 22.856], [9.177, 9.885, 19.521], [0.227, 8.021, 21.13], [2.994, 7.412, 17.376], [9.592, 4.489, 22.723], [3.205, 1.218, 17.642], [0.54, 8.595, 17.201], [9.314, 6.41, 19.244], [6.065, 2.258, 18.629], [0.25, 4.631, 21.098], [3.085, 6.356, 23.093], [8.014, 4.304, 21.539], [4.695, 0.981, 19.23], [0.589, 2.815, 23.002], [8.458, 6.181, 23.184], [6.745, 9.76, 21.483], [3.43, 4.145, 17.769], [3.885, 2.619, 19.924], [5.497, 4.651, 21.09], [10.36, 4.626, 19.005], [5.553, 1.099, 21.247], [5.01, 7.739, 19.026], [4.229, 8.038, 22.604], [1.918, 2.811, 21.477], [10.644, 9.246, 15.323], [2.741, 8.065, 21.19], [1.63, 9.761, 21.559], [5.956, 7.466, 17.306], [4.28, 0.852, 22.856], [10.282, 1.209, 19.055], [1.366, 6.31, 19.349], [9.651, 7.831, 22.761], [0.398, 6.241, 23.065], [5.359, 8.206, 20.987], [2.819, 4.603, 21.249], [9.204, 2.902, 19.386], [5.806, 1.542, 23.864], [4.952, 4.119, 19.193], [8.578, 1.0, 17.814], [8.676, 2.761, 23.565], [6.955, 6.13, 21.666], [7.81, 2.978, 17.794], [8.064, 0.671, 22.135], [0.854, 7.771, 14.358], [4.348, 4.739, 22.758], [7.706, 6.296, 17.796], [1.174, 4.726, 17.38], [6.494, 9.939, 19.407], [3.972, 9.51, 18.917], [3.505, 2.816, 22.927], [1.304, 9.812, 19.34], [6.487, 4.614, 17.957], [9.101, -0.238, 14.5], [5.577, 6.568, 23.04], [2.759, 0.947, 21.335], [1.712, 6.265, 21.495], [5.706, 8.697, 15.683], [7.711, 6.243, 15.602], [6.037, 4.094, 23.544], [6.724, 6.644, 19.636], [2.445, 9.462, 17.536], [8.516, 8.305, 17.732], [10.208, 8.223, 19.033], [6.866, 2.609, 22.625], [4.043, 9.644, 16.105], [0.844, 3.599, 14.352], [0.562, 1.782, 17.341], [2.327, 2.728, 15.636], [5.954, 7.572, 11.773], [4.563, 9.62, 11.138], [6.548, 5.778, 14.381], [2.033, 2.84, 17.475], [8.973, 4.655, 17.532], [6.724, 10.017, 16.728], [9.765, 6.23, 14.187], [7.545, 5.921, 12.868], [2.561, 5.807, 18.066], [2.951, 7.138, 14.433], [1.708, -0.163, 15.668], [7.778, 9.931, 18.128], [8.657, 2.885, 12.989], [5.186, 2.027, 15.626]]}, "run_times": ["melt and quench of 2 cells with the learned potential PET-MAD, 64 runs (162 atoms): 2,078 to 6,622 s each on 4 vCPUs (AMD EPYC, Intel Xeon).", "r²SCAN relaxation, 127 runs (162 atoms): 109 to 910 s each on 16 vCPUs (AMD EPYC, Intel Xeon).", "HSE06 single point, 3 runs (162 atoms): 580 to 706 s each on 16 vCPUs (AMD EPYC)."]}